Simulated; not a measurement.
{"formula": "Ag5BiS4", "space_group": "Pmmn", "property": "electric field gradients and quadrupole couplings", "method": {"name": "r²SCAN", "program": "dft", "known_error": "In our tests on 74 crystals, 83 quadrupole couplings of various elements lay typically 10% from the measured ones, and within 25% four times in five, though small ones can be far off."}, "notes": ["The gradients are for atoms at rest. Vzz is the tensor's principal value of largest size. A coupling is the size of eQVzz/h, for the isotope's tabulated quadrupole moment Q (Stone, IAEA, INDC(NDS)-0833, 2021, and for Bi arXiv:2503.19488). A site's number counts its element's sites in the structure's order. The gradients are calculated with harder PAW data than usual, which can change the gradients at elements other than Bi by about a tenth.", "Spin–orbit coupling is left out, which can move the gradients at and beside Bi. In our tests it moved some heavy elements' by next to nothing, and Bi's in Bi₂Se₃ by over half.", "The remaining notes are on the crystal's structure and ground state.", "The ground state's band edges weren't searched for again with spin–orbit coupling, so its gap with that may be too wide. The ground state's two gaps alone don't show whether spin–orbit coupling has inverted the bands.", "r²SCAN puts Cu's and Ag's filled d levels too high, so such a compound's gap is typically 0.6 to 1.1 eV too narrow, and can close."], "caution": "Some of these results are doubtful; see the notes after them.", "structure": {"origin_choice": 2, "cell": {"a": 8.278, "b": 9.642, "c": 5.433}, "sites": [["Ag", "2a", 0.25, 0.25, 0.2425], ["Ag", "8g", 0.0666, 0.5402, 0.2577], ["Bi", "2b", 0.25, 0.75, 0.8455], ["S", "4e", 0.25, 0.0418, 0.9114], ["S", "4f", 0.5192, 0.25, 0.4769]], "relaxed_in": "r²SCAN", "starting_structure": "a calculated one from the Alexandria database"}, "values": {"sites": {"Ag1": {"Vzz_1e21_V_per_m2": -5.1, "asymmetry": 0.39}, "Ag2": {"Vzz_1e21_V_per_m2": -11.5, "asymmetry": 0.86}, "Bi": {"Vzz_1e21_V_per_m2": -25.0, "asymmetry": 0.73, "Vzz_axis": "along c", "isotope": "209Bi", "quadrupole_coupling_size_MHz": 255, "highest_NQR_line_MHz": 40.7}, "S1": {"Vzz_1e21_V_per_m2": -2.82, "asymmetry": 0.8, "isotope": "33S", "quadrupole_coupling_size_MHz": 4.73, "highest_NQR_line_MHz": 2.61}, "S2": {"Vzz_1e21_V_per_m2": 4.83, "asymmetry": 0.7, "isotope": "33S", "quadrupole_coupling_size_MHz": 8.1, "highest_NQR_line_MHz": 4.37}}}, "ground_state": {"method": "r²SCAN", "program": "dft", "energy_above_hull_meV_per_atom": 60, "magnetic_order": "none"}, "notes_on_the_results": {"notes": ["By Löwdin's projections, Bi's p orbital along the axis of Vzz holds 0.85 electrons, and the two across it 0.75 each on average. These counts move charge from anions to cations, so they compare only between sites with like neighbours, and to about 0.03 electron. In our tests an imbalance of under 0.2 electron followed the gradient poorly.", "Where the asymmetry is near 1, Vzz's sign and axis say little.", "The remaining notes are on the crystal's structure and ground state.", "Another structure of this formula, one built by analogy in space group Cmc2_1, lies 42 meV per atom below the crystal."]}, "run_times": {"this_property": ["r²SCAN single point with electric field gradients (20 atoms, 90 k-points, 800 eV cutoff): 90 s on 4 vCPUs (AMD EPYC).", "r²SCAN single point (20 atoms, 90 k-points): 41 s on 4 vCPUs (AMD EPYC).", "Together these used 8.7 vCPU-minutes."]}}